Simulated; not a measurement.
{"formula": "TlP5", "space_group": "Pmc2_1", "property": "second-order optical susceptibility", "method": {"name": "r²SCAN perturbation theory to third order, for the electrons at low frequency with the ions held", "program": "The DFT code, with our own scripts for the figures over directions", "known_error": "In our tests on CdTe, ZnGeP₂, GaAs and ZnO, whose gaps in r²SCAN are under 1.5 eV, the largest entries were 1.2, 1.2, 1.35 and 3.2 times those measured with infrared light (ZnO's by Zu et al., arXiv:2304.14532), and a smaller entry was far rougher."}, "notes": ["The response has local fields but no excitons, and keeps r²SCAN's own gap, which is about 1.4 eV on its k-mesh, though a mesh can miss the band edges.", "d is half of χ⁽²⁾, in Voigt's notation with x, y and z along a, b and c. Symmetry, and Kleinman's at low frequency, gives the entries that aren't listed, and all change sign in the inverted crystal.", "A powder's d is Kurtz and Perry's root mean square over orientations, which ignores phase matching. The largest d is a size, without its sign.", "The tests that give the known error had no compound of Tl.", "The values leave out spin–orbit coupling.", "The remaining notes are on the crystal's structure and ground state.", "The gap in r²SCAN is typically 20 to 30% too narrow, by our tests."], "caution": "Some of these results are doubtful; see the notes after them.", "structure": {"cell": {"a": 6.507, "b": 7.106, "c": 12.334}, "sites": [["Tl", "2a", 0, 0.0247, 0], ["Tl", "2b", 0.5, 0.2223, 0.3412], ["P", "2a", 0, 0.3483, 0.8313], ["P", "2a", 0, 0.3521, 0.2992], ["P", "2a", 0, 0.3877, 0.1266], ["P", "2b", 0.5, 0.1805, 0.9817], ["P", "2b", 0.5, 0.352, 0.834], ["P", "2b", 0.5, 0.3851, 0.1125], ["P", "4c", 0.2499, 0.2248, 0.7329], ["P", "4c", 0.2466, 0.4107, 0.5833]], "relaxed_in": "r²SCAN", "starting_structure": "a measured one from the Crystallography Open Database"}, "values": {"powder_d_pm_per_V": 50.1, "largest_d_with_pump_and_harmonic_polarised_alike_pm_per_V": 87.0, "light_polarised_for_that_d": "at θ = 57° from z and φ = 90° from x", "d_pm_per_V": {"d32": -79.6, "d33": 27.9, "d31": 2.46}, "refractive_indices_for_light_polarised": {"along a": 3.272, "along b": 2.986, "along c": 3.288}, "miller_ratio_pm_per_V": 0.065}, "ground_state": {"method": "r²SCAN", "program": "dft", "energy_above_hull_meV_per_atom": 0, "magnetic_order": "none"}, "notes_on_the_results": {"notes": ["Miller's ratio is the powder's d over the cube of the mean linear susceptibility. The run bounds its own numerical error at 0.08 pm/V in an entry of d.", "A polar vibration, at 17 cm⁻¹, is too near zero to tell whether the crystal would distort.", "The remaining notes are on the crystal's structure and ground state.", "Its volume ends 5% larger than in the measured structure from which it began, which is beyond the usual error."]}, "run_times": {"this_property": ["r²SCAN DFPT Raman tensors and χ⁽²⁾ with their ground state (24 atoms, 32 k-points, 168-point k-mesh for the density and further k-points of its own for the field's response): 14 min on 16 vCPUs (Intel Xeon)."]}}